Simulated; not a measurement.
{"formula": "LaYFe2Si2", "space_group": "P4mm", "property": "altermagnetism and spin splitting", "method": {"name": "r²SCAN", "program": "dft", "known_error": "Its classing of a given order agreed with a second analysis for all 137 antiferromagnets in our tests, so it is as sure as the calculated order and structure."}, "notes": ["In the calculated order, spins are opposed in half of the Fe–Fe pairs at 2.92 Å and in all at 4.13 Å. The real crystal's pattern can be another.", "The remaining notes are on the crystal's structure and ground state.", "r²SCAN puts the magnetic metals Cr, Fe and Co too low in energy beside many of their compounds, so one that has been made can seem unstable, most of all where that element is among its competing phases.", "r²SCAN can give a metal moments that are too large, or that the real one lacks, and can choose the wrong order."], "caution": "The crystal's structure or ground state is in some doubt; see the notes after the results.", "values": {"is_altermagnet": false, "largest_spin_moment_within_a_sphere_μB": 2.34, "best_other_order_less_best_altermagnet_meV_per_magnetic_atom": -72}, "structure": {"cell": {"a": 4.127, "c": 6.884}, "sites": [["La", "1a", 0, 0, 0], ["Y", "1b", 0.5, 0.5, 0.3636], ["Fe", "2c", 0.5, 0, 0.6643], ["Si", "1a", 0, 0, 0.4827], ["Si", "1b", 0.5, 0.5, 0.8437]], "relaxed_in": "r²SCAN", "starting_structure": "a calculated one from the Open Quantum Materials Database"}, "ground_state": {"method": "r²SCAN", "program": "dft", "energy_above_hull_meV_per_atom": 81, "magnetic_order": "antiferromagnetic"}, "notes_on_the_results": {"notes": ["It isn't an altermagnet, since a translation takes one spin's atoms to the other's, which makes the two spins' bands the same at every k-point. Of the orders that were searched, the best altermagnet lies 72 meV per Fe higher. That compares the best order of each sort on the structure and k-points of the search's rougher runs, and so leaves out what each gains by relaxing.", "The remaining notes are on the crystal's structure and ground state.", "In its magnetic order, a distortion strains the crystal by up to 0.8%, which is averaged out in the structure that is given."]}}